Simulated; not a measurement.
{"formula": "V2MnIr3", "space_group": "Cmmm", "property": "Bader charges", "method": {"name": "r²SCAN, with Bader's analysis of the density", "program": "our DFT code", "known_error": "In our tests on over 100 crystals, our DFT code's and VASP's mean charges of an element differed by 0.01 e in the median, and by about 0.3 e at most, in perchlorates, where our DFT code's match a calculation with all the electrons."}, "notes": ["Sites are numbered by element in the order of the structure's list, and are given only where an element's atoms differ by 0.05 e or more.", "A Bader charge is not an oxidation state: in a salt it's usually smaller, and in an alloy it also counts how the atoms share the space.", "Our own script averages the atoms' charges, and gives any maximum of the density on a bond between two like atoms of a non-metal or metalloid to those atoms.", "Electrons between the atoms, as in an electride, count as an atom's unless the density has a maximum there.", "The values leave out spin–orbit coupling.", "The remaining notes are on the crystal's structure and ground state.", "r²SCAN can give a metal moments that are too large, or that the real one lacks, and can choose the wrong order."], "structure": {"cell": {"a": 3.894, "b": 11.737, "c": 3.6}, "sites": [["V", "4i", 0, 0.3322, 0], ["Mn", "2a", 0, 0, 0], ["Ir", "2c", 0.5, 0, 0.5], ["Ir", "4j", 0, 0.1674, 0.5]], "relaxed_in": "r²SCAN", "starting_structure": "a calculated one from the Alexandria database"}, "values": {"mean_charges_e": {"V": 1.25, "Mn": 0.78, "Ir": -1.09}, "charges_of_unlike_sites_e": {"Ir1": -1.05, "Ir2": -1.11}, "mean_basin_volumes_Å3": {"V": 9.0, "Mn": 9.8, "Ir": 18.1}}, "ground_state": {"method": "r²SCAN", "program": "our DFT code", "energy_above_hull_meV_per_atom": 11, "magnetic_order": "ferrimagnetic"}, "run_times": {"this_property": ["Our DFT code, r²SCAN single point with Bader charges (6 atoms, 1,080 k-points, spin-polarised): 76 s on 4 vCPUs (AMD EPYC)."]}}